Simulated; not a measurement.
{"what": "Modifying a surface, as before an etch: added O, on bare W(110)", "coverage": "3 O atoms in the cell, which is 3.5 per nm², or 1/4 for each (1×1) cell of the unreconstructed face", "series": "The coverage changes, through 1, 3, 4, 6, 9, 12, 18 and 24 in the cell.", "method": "Plane-wave PAW DFT in our DFT code, with a smooth cutoff centred on 570 eV, a shifted 4×4 mesh, a dipole correction, and Gaussian smearing of 0.2 eV, extrapolated to zero. Slabs and gases were relaxed in r²SCAN+rVV10. RPBE and rev-vdW-DF2 are single points on the r²SCAN+rVV10 structures and lattice, and of those only rev-vdW-DF2 has dispersion. The cell keeps the untreated lattice, so a modified layer can be strained. Energies have no zero-point, thermal or spin–orbit terms, and none is a barrier. Each slab's energy had a search for lower electronic states, spin-polarised ones included. Each gas is the lowest of a few shapes, in each functional's own lowest spin, which needn't be the measured ground state.", "starting_surface": "W₆₀, over 84.8 Å². The slab was cut from the bulk crystal, with 5 atomic layers. The lowest 2 are held at the bulk's places.", "search": "Basin hopping with short anneals, on the learned potentials PET-MAD-XS and PET-MAD-S (1.6), which have no spin, tried 7,386 structures, with the added atoms on the surface, in its bonds and beneath it. The lowest structures with other added elements were also tried here, first on a learned potential. The surface's own atoms could move, but none was added or lost. A structure didn't count if a molecule had come off, if two like added atoms had bonded, if one lay among the held atoms, or if it stood over 6 Å above the starting top. DFT calculated 16 of them and relaxed 11, with PET-MAD-S choosing the optimiser's steps. DFT ranked them without spin, apart from the few that had a search for lower states, and then tried 1 of the others again with spin. The lowest in this cell needn't be the real surface's form, nor one that it can reach.", "known_errors": "This kind's check against measurements passed for structures, and missed for energies and levels. In r²SCAN+rVV10, 25 bond lengths of adatoms on metals, Si and Ge were off by a mean 1.3% (0.03 Å), and the commonest site was right in all 30 layers, though for I on Ni(100) the lowest structure was a rebuilt one, and not the measured overlayer. It overbound H, O, Cl and I on metals by a mean 12% of the bond to the free atom (0.41 eV in 14 cases, against a mark of 8%), and by 28% in the four with a halogen. On those 14, rev-vdW-DF2 erred by 12% and RPBE by 5%. They take the lowest calculated coverage, which can be below the measured one. In r²SCAN+rVV10, eight changes of a work function, ionisation energy or electron affinity were off by a mean 38% (0.51 eV, against a mark of 25%), and 11 of 12 measured signs were right. The largest error was 87% (2.6 eV), for O on diamond, where the search found a rebuilt layer that the real surface needn't have. Against nine measured enthalpies of reactions among main-group gases, the bare electronic energies were off by a mean 2% (0.16 eV) in r²SCAN+rVV10, 8% in RPBE, 5% in rev-vdW-DF2 and 2% in HSE06. Against four of tungsten's fluorides, which also lack spin–orbit coupling, r²SCAN+rVV10 overbound by a mean 7% (0.9 eV). Removal energies haven't been checked against measurements, and aren't etch rates. They can jump by several eV between coverages, with how well the hole heals. Of about 1,600 whose remaining atoms another calculation also reached, a fifth were over 10% lower with the rest in its lowest known form. RPBE's removal energies can be far below the others'. In one test each on Si, TiN and HfO₂, relaxing the slabs in RPBE at its own volume raised them by 1, 5 and 19% (up to 0.65 eV), which closed under a fifth of that difference. A second search, twice as hard and from another seed, ended over 0.05 eV a cell above or below the first in 3 of 78 plain overlayers, and in 33 of 76 rebuilt layers. Those 33 differed by a median 3% of the mean reaction energy (0.04 eV), and four by over 10%. On the same structures and one k-point, VASP differed from our DFT code by a mean 0.7% in both 173 reaction energies (0.01 eV) and 100 removal energies (0.03 eV).", "lowest_structure_in_r²SCAN+rVV10": "The added atoms lie on the surface, and break none of its back bonds.", "reaction_energies_eV (negative is downhill)": [{"reaction": "1/2 O₂(g) → O(surface)", "mean_from_the_starting_surface": {"r²SCAN+rVV10": -4.56, "RPBE": -3.88, "rev-vdW-DF2": -4.39}, "methods_on_its_sign": "they agree", "mean_from_1_to_3_in_the_cell": {"r²SCAN+rVV10": -4.59, "RPBE": -3.92, "rev-vdW-DF2": -4.44}}, {"reaction": "O(g) → O(surface)", "mean_from_the_starting_surface": {"r²SCAN+rVV10": -7.39, "RPBE": -6.78, "rev-vdW-DF2": -7.47}, "methods_on_its_sign": "they agree"}, {"reaction": "H₂O(g) → O(surface) + H₂(g)", "mean_from_the_starting_surface": {"r²SCAN+rVV10": -2.07, "RPBE": -1.52, "rev-vdW-DF2": -1.97}, "methods_on_its_sign": "they agree"}], "taking_off_an_atom": {"about": "The energy to take one atom of the surface into the gas, alone or with ligands from within 5 Å. PET-MAD-S ranked up to 12 unlike atoms that have enough within that reach, mostly with only their own and the nearest others, and DFT relaxed what the easiest of those left behind. That had no further search, so each value is an upper bound on its reaction's energy in this cell. A lone atom was taken from a modified site. Bonds and moves are net changes, since a like atom can drop into the hole. Only these products were tried.", "from_this_surface": [{"leaves_as": "W(g)", "its_unpaired_electrons_in_r²SCAN+rVV10": 6, "energy_eV": {"r²SCAN+rVV10": 10.1, "RPBE": 9.08, "rev-vdW-DF2": 10.26}, "methods_on_the_sign": "they agree", "bonds_cut": {"W–W": 6, "W–O": 1}, "net_bonds_gained_by_the_rest": {"W–O": 1}, "atoms_tried": 2, "largest_move_of_the_rest_Å": 1.02}, {"leaves_as": "WO₂(g)", "its_unpaired_electrons_in_r²SCAN+rVV10": 2, "energy_eV": {"r²SCAN+rVV10": 11.1, "RPBE": 8.7, "rev-vdW-DF2": 10.09}, "methods_on_the_sign": "they agree", "bonds_cut": {"W–W": 6, "W–O": 6}, "its_ligands": "It had none of its 2 ligands, and took 2 from other atoms.", "atoms_tried": 3, "largest_move_of_the_rest_Å": 0.18, "with_the_rest_in_its_lowest_known_form": {"about": "Another calculation reached a lower structure of the remaining atoms, by taking W off the surface with added O (1 in the cell). Getting there from this one may take several hops, which weren't calculated.", "energy_eV": {"r²SCAN+rVV10": 10.48, "RPBE": 8.09, "rev-vdW-DF2": 9.56}}}, {"leaves_as": "WO₃(g)", "its_unpaired_electrons_in_r²SCAN+rVV10": 0, "energy_eV": {"r²SCAN+rVV10": 12.0, "RPBE": 9.11, "rev-vdW-DF2": 10.89}, "methods_on_the_sign": "they agree", "bonds_cut": {"W–W": 6, "W–O": 9}, "its_ligands": "It had none of its 3 ligands, and took 3 from other atoms.", "atoms_tried": 3, "largest_move_of_the_rest_Å": 0.13}], "from_the_starting_surface": [{"leaves_as": "W(g)", "its_unpaired_electrons_in_r²SCAN+rVV10": 6, "energy_eV": {"r²SCAN+rVV10": 10.45, "RPBE": 9.5, "rev-vdW-DF2": 10.59}, "methods_on_the_sign": "they agree", "bonds_cut": {"W–W": 6}, "atoms_tried": 1, "largest_move_of_the_rest_Å": 0.06}]}, "the_modified_layer": {"about": "All in r²SCAN+rVV10, as means over each group. For the surface's own atoms, two numbers are the values before and after the modification. Bonds are judged by distance. A back bond joins two of the starting surface's atoms, other than H and terminal groups, and counts as broken once it's 25% longer or another atom has gone into it. ICOHP (more negative for a stronger covalent bond, and not a bond energy) and the bond order ICOBI come from our DFT code's own, still provisional projection, and compare only between bonds of the same elements. Bader's charges are left out where their basins are in doubt. Löwdin's depend on the projection, and show only trends.", "added_atoms": [{"atoms": "3 O, bonded to 3 W", "height_over_those_Å": 1.16, "Bader_charge_e": -1.18, "Löwdin_charge_e": -0.67, "O–W": {"length_Å": 2.061, "range_Å": [2.04, 2.11], "ICOHP_eV": -4.15, "ICOBI": 0.51}}], "lowest_and_highest_added_atom_over_the_starting_top_Å": [1.22, 1.22], "mean_distance_to_the_nearest_like_added_atom_Å": {"O": 5.48}, "the_surface's_atoms": [{"atoms": "9 W, bonded to 1 O of the added atoms", "rise_Å": 0.06, "Bader_charge_e": [-0.07, 0.3], "change_of_Löwdin_charge_e": 0.21, "back_bonds_an_atom": {"before": 6.0, "kept": 6.0}, "kept_back_bonds": {"to": "W", "length_Å": [2.717, 2.736], "ICOHP_eV": [-2.6, -2.4], "ICOBI": [0.621, 0.561]}}], "broken_back_bonds_in_the_cell": 0}, "levels_eV": {"work_function_before_and_after": {"r²SCAN+rVV10": [4.93, 4.84], "RPBE": [4.64, 4.58], "rev-vdW-DF2": [5.0, 4.97]}, "its_change": {"r²SCAN+rVV10": -0.09, "RPBE": -0.07, "rev-vdW-DF2": -0.03}}, "other_structures": {"others_that_r²SCAN+rVV10_relaxed_to_within_0.01_to_0.2_eV_a_cell": 6}, "structure": {"about": "Relaxed in r²SCAN+rVV10, in Cartesian Å, and without its 36 deepest atoms.", "cell": [[10.485, 0.0, 0.0], [-3.813, 8.088, 0.0], [0.0, 0.0, 28.0]], "added": ["O 3.57 7.25 12.09", "O 8.34 4.55 12.09", "O 2.62 1.85 12.09"], "others": ["W 5.25 7.40 10.95", "W -0.47 4.71 10.95", "W 4.30 2.01 10.95", "W 1.43 0.66 10.95", "W 2.39 6.05 10.95", "W 7.15 3.36 10.95", "W -2.89 6.13 10.90", "W 1.88 3.43 10.90", "W 6.64 0.73 10.90", "W -0.90 1.91 10.81", "W 0.05 7.30 10.81", "W 4.82 4.61 10.81", "W 8.10 1.34 8.73", "W -1.44 6.73 8.73", "W 3.33 4.04 8.73", "W 0.48 2.70 8.73", "W 5.25 0.00 8.73", "W 6.20 5.39 8.73", "W 3.81 6.74 8.72", "W -1.90 4.04 8.72", "W 2.86 1.34 8.72", "W 5.73 2.68 8.68", "W -3.80 8.07 8.68", "W 0.96 5.38 8.68"]}, "run_times": ["r²SCAN+rVV10 relaxation of the starting surface in our DFT code, with other functionals' single points (60 atoms): 1,754 s on 16 vCPUs (AMD EPYC).", "r²SCAN+rVV10 relaxations of a gas in our DFT code, with other functionals' single points, 7 runs (1 to 4 atoms): 29 to 800 s each on 8 vCPUs (AMD EPYC, Intel Xeon).", "relaxations with the treatment undone, on the learned potential PET-MAD-S (1.6): 39 s on 32 vCPUs (Intel Xeon).", "r²SCAN+rVV10 relaxations of the surfaces that products leave behind, in our DFT code, with other functionals' single points, 2 runs (59 to 62 atoms): 633 to 3,555 s each on 32 vCPUs (AMD EPYC).", "basin hopping on the learned potentials PET-MAD-XS and PET-MAD-S (1.6), 2 runs (63 atoms): 480 to 569 s each on 16 vCPUs (AMD EPYC, Intel Xeon).", "r²SCAN+rVV10 relaxations of a coverage's candidates in our DFT code, with other functionals' single points, 2 runs (63 atoms): 2,224 to 3,216 s each on 32 vCPUs (AMD EPYC, Intel Xeon).", "relaxations with a learned potential, and not DFT, 2 runs (63 atoms): 1 to 2 s each on one shared H100."]}